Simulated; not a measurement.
{"formula": "TiFe", "space_group": "Pm-3m", "property": "sound speeds, the Debye temperature, and rough estimates of the thermal conductivity", "method": {"name": "Christoffel's equation for sound, starting from the crystal as relaxed in LAK", "program": "VASP 6.6.1", "in_general": "The elastic constants, from strained cells in the ground state's own method, give the speeds and the Debye temperature. Cahill's model gives the conductivity of a glass, and Slack's formula a rough one for the crystal, with no scattering calculated and the anharmonicity guessed from Poisson's ratio. In our test on 51 measured crystals, with r²SCAN's elastic constants, Slack's was typically off by a factor of 2.6, either way. The ground state's own program gives the stresses. Our own scripts fit the elastic constants to them, and apply the published formulas."}, "caution": "Some of these results are doubtful; see the notes after them.", "values": {"longitudinal_sound_speed_of_a_polycrystal_in_km/s": null, "shear_sound_speed_of_a_polycrystal_in_km/s": null, "Debye_mean_of_the_sound_speeds_in_km/s": null, "highest_sound_speed_in_any_direction_in_km/s": null, "lowest_sound_speed_in_any_direction_in_km/s": null, "acoustic_impedance_of_a_polycrystal_in_MRayl": null, "Debye_temperature_from_the_elastic_constants_in_K": null, "least_lattice_thermal_conductivity_at_300_K_by_Cahill's_model_in_W/(m_K)": null, "lattice_thermal_conductivity_at_300_K_by_Slack's_formula_in_W/(m_K)": null}, "structure": {"cell": {"a": 3.094}, "sites": [["Ti", "1a", 0, 0, 0], ["Fe", "1b", 0.5, 0.5, 0.5]], "relaxed_in": "LAK", "starting_structure": "a measured one from the Crystallography Open Database"}, "notes_on_the_results": {"notes": ["Sound, from the elastic constants by VASP's LAK: not settled. A strained cell lies 2.1 meV per atom lower than it would if its stress were linear in the strain, so the stresses give no reliable elastic constants. That can happen where a strain lets an open shell's orbitals or spins settle into another state, or where the crystal is near an instability."]}, "run_times": {"this_calculation": ["The learned potential PET-OMat, finite-difference Hessian to precondition DFT's relaxation, 3 runs (2 atoms): 1 s each on 4 vCPUs (AMD EPYC), summing to 3 s.", "VASP, LAK relaxation in a fixed cell for the elastic constants, 2 runs (2 atoms, 26×26×26 k-mesh, spin-polarised, 1 step): 11 to 13 min each on 32 vCPUs (AMD EPYC).", "VASP, LAK relaxation in a fixed cell for the elastic constants (2 atoms, 26×26×26 k-mesh, spin-polarised, 1 step): 2.8 min on 16 vCPUs (AMD EPYC).", "Together these used 13 vCPU-hours."]}}